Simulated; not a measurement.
{"property": "binding energies and charge levels of a defect pair", "host": "β-Si₃N₄", "formula": "Si3N4", "space_group": "P6_3/m", "defect": "Al on a site of Si next to B on a site of Si", "symbol": "Al_Si–B_Si", "method": "The defects' values and the gaps are calculated by DFT, and not measured. The main ones are the hybrid HSE06's, with PBE0's and r²SCAN's beside them where those were obtained. The program is the DFT code, a plane-wave PAW code, at 420 eV, with one mean-value k-point in each supercell. In every functional the cell is held at r²SCAN's lattice, and the host's sites and the distances between them are r²SCAN's. At each charge r²SCAN relaxed many starts in the small cell (sites, bonds made or broken, spins and random moves), and the best of those in the main cell. HSE06 then relaxed the best few at the charges that might be stable, with further starts where a carrier might settle on one atom. PBE0, whose gap is wider, relaxed HSE06's lowest states again. Charged cells have Kumagai and Oba's correction (Phys. Rev. B 89, 195205), by our own code, with the static permittivity. Band edges are the perfect crystal's in the same functional, a hybrid's from a coarse mesh plus r²SCAN's change to a fine one, and they aren't shifted to the measured gap. As a check of the size, r²SCAN's lowest structures were relaxed again in the large cell. There is no spin–orbit coupling, dispersion term or vibrational energy. Each run's spin is collinear and fixed. Open shells with no net spin were tried only on dangling bonds in a covalent crystal, or where some moments had turned over by themselves. Holes on separate anions were mostly tried only with parallel spins, so their net spin is undecided.", "known_error": "Against 60 measured levels of pairs, most of them in Si and none a deep one in an oxide, this method's HSE06 missed by 0.09 eV on average and by at most 0.42, so close levels or spins may be in the wrong order, and 14 of the 60 came out metastable or at or beyond a band's edge. Against 18 measured binding energies HSE06 missed by 0.21 eV on average and by at most 0.74, nearly always binding too strongly. Other functionals' values weren't checked against measurements. Levels in wide-gap oxides and nitrides are probably less sure, since they move with the share of exact exchange. The large cell moved about 95% of r²SCAN's levels and bindings by 0.09 eV or less, though it tends to move a layered host's further. Searching 61 defects again, with three times the random moves, found a lower state in HSE06 for 5 of them, by 0.2 to 0.5 eV, and at 7 of 183 stable charges.", "definitions": "The two parts are nearest neighbours of their kinds of site, and an interstitial lies beside its partner or on an atom beside it. A binding energy is the separate parts' energy less the pair's, so it's positive where they attract. At a fixed charge the parts share it in the cheapest way that their counted states allow, which may leave a hole (h⁺) or an electron (e⁻) to the crystal. At a given Fermi level each has its own stable charge, and electrons come and go at that level. A neutral defect is the lowest of its neutral state and its charged ones with their carriers given to the crystal, at the band's edge or self-trapped. Each charge has the lowest sites, shape and spin that were found for it, so a level may join states on unlike sites. Levels are thermodynamic. Stable charges, structures and unlabelled values are HSE06's. A level at or just beyond an edge is of a localised state, and may lie inside the real gap, above all where HSE06's is too narrow. Another functional's values are for the same charges, from its own valence band, and may lie outside its own gap. They're left out where no such state was obtained in it, or its lowest isn't counted. A state isn't counted if a carrier has over 30% of its weight spread on the far half of the atoms, so shallow, hydrogen-like levels are missing, and such a donor or acceptor shows as charged across the gap. Nor is one in which the host breaks down at an extreme charge, by joining its anions with more holes than the parts bring or by further atoms leaving their sites, though most that have a milder charge's shape do count, as do most pairs with v_O at +2. Such states weren't searched in full. A state's energy is its cell's less the perfect cell's, with its electrons exchanged at the valence band's top and no reservoir for its atoms. Its nearest atoms are in Å from its middle. An atom's moment is the spin in its share of the cell, which can be a neighbour's dangling bond's. A small v is a vacancy.", "notes_with_values_in_HSE06_unless_they_name_another_method": ["Some of these results are doubtful; see the notes after them."], "band_gap_eV": {"HSE06": 5.78, "PBE0": 6.54, "r2SCAN": 4.99}, "binding_energies": {"at_fixed_charge": [{"reaction": "Al_Si(0) + B_Si(0) + h⁺ → Al_Si–B_Si(+1)", "binding_eV": {"HSE06": 1.03}}, {"reaction": "Al_Si(0) + B_Si(0) → Al_Si–B_Si(0)", "binding_eV": {"HSE06": 0.84, "PBE0": 0.85}}, {"reaction": "Al_Si(-1) + B_Si(0) → Al_Si–B_Si(-1)", "binding_eV": {"HSE06": 0.39, "PBE0": 0.39, "r2SCAN": 0.32, "r2SCAN_in_the_large_cell": 0.33}}, {"reaction": "Al_Si(-1) + B_Si(-1) → Al_Si–B_Si(-2)", "binding_eV": {"HSE06": -0.56, "PBE0": -0.56, "r2SCAN": -0.56, "r2SCAN_in_the_large_cell": -0.56}}], "by_fermi_level_in_HSE06": [{"fermi_level": "the valence band's top", "reaction": "Al_Si(0) + B_Si(0) → Al_Si–B_Si(+1) + e⁻", "binding_eV": {"HSE06": 1.03}}, {"fermi_level": "mid-gap", "reaction": "Al_Si(-1) + B_Si(-1) → Al_Si–B_Si(-2)", "binding_eV": {"HSE06": -0.56}}, {"fermi_level": "the conduction band's bottom", "reaction": "Al_Si(-1) + B_Si(-1) → Al_Si–B_Si(-2)", "binding_eV": {"HSE06": -0.56}}], "between_neutral_defects_in_HSE06": {"binding_eV": {"HSE06": 0.84}, "with_their_carriers_in_the_crystal": []}, "further_apart_in_r2SCAN": {"charge": -2, "about": "Some pairings beyond nearest neighbours, on the nearest pair's kinds of site, each relaxed once at its spin, with no search. A negative energy means that it's bound more strongly.", "pairings": [{"sites_apart_Å": 3.89, "energy_above_the_nearest_pair_eV": {"r2SCAN": -0.08}}]}}, "stable_charges_in_HSE06": [1, 0, -1, -2], "charge_transition_levels": [{"transition": "(+1/0)", "above_valence_band_eV": {"HSE06": 0.2, "PBE0": 0.57}, "below_conduction_band_in_HSE06_eV": 5.58}, {"transition": "(0/-1)", "above_valence_band_eV": {"HSE06": 1.04, "PBE0": 1.42}, "below_conduction_band_in_HSE06_eV": 4.73}, {"transition": "(-1/-2)", "above_valence_band_eV": {"HSE06": 1.75, "PBE0": 2.14, "r2SCAN": 1.22, "r2SCAN_in_the_large_cell": 1.22}, "below_conduction_band_in_HSE06_eV": 4.02}], "parts_alone": {"Al_Si": {"stable_charges_in_HSE06": [0, -1], "charge_transition_levels": [{"transition": "(0/-1)", "above_valence_band_eV": {"HSE06": 0.59, "PBE0": 0.97, "r2SCAN": 0.18, "r2SCAN_in_the_large_cell": 0.17}, "below_conduction_band_in_HSE06_eV": 5.18}]}, "B_Si": {"stable_charges_in_HSE06": [0, -1], "charge_transition_levels": [{"transition": "(0/-1)", "above_valence_band_eV": {"HSE06": 0.81, "PBE0": 1.18, "r2SCAN": 0.34, "r2SCAN_in_the_large_cell": 0.33}, "below_conduction_band_in_HSE06_eV": 4.97}]}}, "states": [{"method": "HSE06", "charge": 1, "stable_for_fermi_levels_eV": [0.0, 0.2], "net_spin_μB": 1, "structure": "One Al lies on a 4-fold site of Si, with 4 N at 1.79 to 2.17 Å. One B lies 0.71 Å from a 4-fold site of Si, with 3 N at 1.45 to 1.49 Å. Those two atoms are 2.85 Å apart. Of the host's other atoms, these have drawn together: N–N from 2.91 to 1.40 Å. Its largest moments, in μB, are 0.62 on N and 0.18 on N.", "energy_eV": {"HSE06": 582.61}, "of_which_Kumagai_Oba_correction_eV": 0.119, "nearest_atoms": ["Al 0.25 -0.12 -1.40", "B -0.25 0.12 1.40", "N 0.14 0.78 0.16", "N -1.02 -1.14 1.36", "N 0.13 0.72 2.71", "N -1.07 -1.33 -1.55", "N 0.39 0.75 -3.01", "N 1.92 -1.39 -0.86", "N 2.03 -1.47 0.54"], "next_state_found": {"method": "HSE06", "higher_by_eV": {"HSE06": 0.34}, "net_spin_μB": 1, "structure": "One Al lies on a 4-fold site of Si, with 4 N at 1.80 to 1.96 Å. One B lies 0.68 Å from a 4-fold site of Si, with 3 N at 1.45 to 1.51 Å. Those two atoms are 2.95 Å apart. Of the host's other atoms, these have drawn together: N–N from 2.91 to 1.56 Å. Its largest moments, in μB, are 0.66 on N."}}, {"method": "HSE06", "charge": 0, "stable_for_fermi_levels_eV": [0.2, 1.04], "net_spin_μB": 0, "structure": "One Al lies on a 4-fold site of Si, with 4 N at 1.81 to 2.00 Å. One B lies 0.68 Å from a 4-fold site of Si, with 3 N at 1.45 to 1.50 Å. Those two atoms are 2.83 Å apart. Of the host's other atoms, these have drawn together: N–N from 2.91 to 1.55 Å.", "energy_eV": {"HSE06": 582.805}, "of_which_Kumagai_Oba_correction_eV": 0, "nearest_atoms": ["Al 0.27 -0.14 -1.38", "B -0.27 0.14 1.38", "N 0.07 0.82 0.15", "N -1.09 -1.10 1.36", "N 0.10 0.75 2.71", "N -1.12 -1.29 -1.55", "N 0.35 0.77 -3.00", "N 1.83 -1.31 -0.92", "N 1.91 -1.39 0.63"], "next_state_found": {"method": "HSE06", "higher_by_eV": {"HSE06": 0.73}, "net_spin_μB": 2, "structure": "One Al lies on a 4-fold site of Si, with 4 N at 1.82 to 1.90 Å. One B lies on a 4-fold site of Si, with 4 N at 1.58 to 1.62 Å. Those two atoms are 3.02 Å apart. Its largest moments, in μB, are 0.76 on N, 0.18 on N, 0.10 on N and 0.10 on N."}}, {"method": "HSE06", "charge": -1, "stable_for_fermi_levels_eV": [1.04, 1.75], "net_spin_μB": 1, "structure": "One Al lies on a 4-fold site of Si, with 4 N at 1.82 to 1.91 Å. One B lies on a 4-fold site of Si, with 4 N at 1.59 to 1.63 Å. Those two atoms are 3.04 Å apart. Its largest moments, in μB, are 0.77 on N.", "energy_eV": {"HSE06": 583.848}, "of_which_Kumagai_Oba_correction_eV": 0.275, "nearest_atoms": ["Al -1.51 0.19 0.00", "B 1.51 -0.19 0.00", "N 2.23 -0.64 -1.34", "N 2.23 -0.64 1.35", "N 1.25 1.39 0.00", "N 0.05 -0.91 0.00", "N -1.57 1.15 -1.55", "N -1.57 1.15 1.55", "N -2.97 -0.93 0.00"], "next_state_found": {"method": "HSE06", "higher_by_eV": {"HSE06": 0.04}, "net_spin_μB": 1, "structure": "One Al lies on a 4-fold site of Si, with 4 N at 1.81 to 1.91 Å. One B lies on a 4-fold site of Si, with 4 N at 1.58 to 1.64 Å. Those two atoms are 3.12 Å apart. Its largest moments, in μB, are 0.77 on N."}}, {"method": "HSE06", "charge": -2, "stable_for_fermi_levels_eV": [1.75, 5.78], "net_spin_μB": 0, "structure": "One Al lies on a 4-fold site of Si, with 4 N at 1.82 to 1.87 Å. One B lies on a 4-fold site of Si, with 4 N at 1.53 to 1.65 Å. Those two atoms are 2.87 Å apart.", "energy_eV": {"HSE06": 585.602}, "of_which_Kumagai_Oba_correction_eV": 0.984, "nearest_atoms": ["Al -1.42 0.20 0.00", "B 1.42 -0.20 0.00", "N 0.05 -0.87 0.00", "N 2.23 -0.59 1.36", "N 2.23 -0.59 -1.36", "N 1.23 1.44 0.00", "N -1.57 1.19 -1.55", "N -1.57 1.19 1.55", "N -2.96 -0.87 0.00"]}, {"method": "HSE06", "charge": -3, "stable_for_fermi_levels_eV": null, "net_spin_μB": 1, "structure": "One Al lies on a 4-fold site of Si, with 4 N at 1.82 to 1.88 Å. One B lies on a 4-fold site of Si, with 4 N at 1.52 to 1.64 Å. Those two atoms are 2.84 Å apart. Its largest moments, in μB, are 0.25 on Si, 0.25 on Si and 0.10 on N.", "energy_eV": {"HSE06": 592.116}, "of_which_Kumagai_Oba_correction_eV": 2.052}, {"method": "HSE06", "charge": -4, "stable_for_fermi_levels_eV": null, "net_spin_μB": 0, "structure": "One Al lies on a 4-fold site of Si, with 4 N at 1.81 to 1.86 Å. One B lies on a 4-fold site of Si, with 4 N at 1.50 to 1.63 Å. Those two atoms are 2.94 Å apart. Of the host's other atoms, these have drawn together: Si–Si from 3.05 to 2.55 Å, Si–Si from 2.91 to 2.44 Å and Si–Si from 3.05 to 2.45 Å.", "energy_eV": {"HSE06": 598.052}, "of_which_Kumagai_Oba_correction_eV": 3.442}], "search": {"charges_tried": [-4, -3, -2, -1, 0, 1, 2, 3, 4], "r2SCAN_relaxations_in_the_small_cell": 569, "r2SCAN_relaxations_in_the_main_cell": 45, "HSE06_relaxations": 26}, "host_crystal": {"lattice": "relaxed in r²SCAN", "primitive_cell_Å": ["0.0000 0.0000 -2.9056", "3.8027 -6.5865 0.0000", "-7.6055 0.0000 0.0000"], "atoms_Å": ["Si -4.0126 -3.9121 -2.1792", "Si 0.2099 -2.6744 -0.7264", "Si 1.3817 -5.4311 -0.7264", "Si -5.1844 -1.1554 -2.1792", "Si -2.2112 -1.5190 -2.1792", "Si -1.5916 -5.0676 -0.7264", "N -3.8027 -2.1955 -2.1792", "N 0.0000 -4.3910 -0.7264", "N -2.4278 -4.6168 -2.1792", "N -1.3750 -1.9697 -0.7264", "N -4.8211 -4.4109 -0.7264", "N 1.0184 -2.1756 -2.1792", "N 1.4094 -6.3806 -2.1792", "N -5.2121 -0.2059 -0.7264"], "static_permittivity_in_r2SCAN_xx_yy_zz": [7.7, 7.7, 7.7], "supercells": {"small": {"atoms": 84, "nearest_image_Å": 9.6}, "main": {"atoms": 168, "nearest_image_Å": 13.2, "matrix": [[0, 2, 1], [0, 1, -1], [-4, -1, 0]], "k_point": [0.105, -0.188, -0.292]}, "large": {"atoms": 336, "nearest_image_Å": 16.3}}}, "notes_on_the_results": {"notes_with_values_in_HSE06_unless_they_name_another_method": ["Al_Si–B_Si(+1) has more bonds between the host's anions than at -2, so its further holes may be held by the rearranged host as much as by the defect."]}, "run_times": ["search of many r²SCAN relaxations, four at a time, in the small cell, 13 runs (84 atoms): 619 to 1,365 s each on 16 vCPUs (AMD EPYC, Intel Xeon).", "r²SCAN relaxation, in the main cell, 47 runs: 30 to 172 s each on 8 vCPUs (AMD EPYC, Intel Xeon).", "HSE06 band edges, in the primitive cell (14 atoms): 13 s on 32 vCPUs (AMD EPYC).", "r²SCAN band edges, in the primitive cell, 2 runs (14 atoms): 4 to 16 s each on 32 vCPUs (AMD EPYC).", "HSE06 relaxation, in the main cell, 27 runs: 5 to 17 s each on one H100.", "r²SCAN relaxation, in the large cell: 35 s on 32 vCPUs (AMD EPYC).", "r²SCAN relaxation, in the large cell, 4 runs: 5 to 8 s each on one H100.", "PBE0 relaxation, in the main cell, 5 runs: 5 to 7 s each on one H100.", "PBE0 band edges, in the primitive cell (14 atoms): 11 s on 32 vCPUs (AMD EPYC)."]}